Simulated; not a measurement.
{"formula": "BiCuTe2", "space_group": "Pnma", "property": "orbital make-up of the electronic states", "method": {"name": "r²SCAN+rVV10, with Löwdin's projections of the states", "program": "our DFT code", "known_error": "In our tests on 61 crystals, our DFT code and VASP agreed within 0.05 eV on a centre and 1 point on a share nine times in ten, but another choice of orbitals often changes a share by 10 to 60% of itself, and typically moves a centre by 0.1 eV, or by 0.3 for an early metal's d and 0.7 for a metal's p."}, "notes": ["Our DFT code projects the states on free atoms' orbitals, made orthogonal by Löwdin's method, and our own script averages over energy, so counts and shares are approximate.", "A shell's centre is the mean energy of the middle 80% of its filled states, over all its element's atoms, and its marks are the means around their 10% and 90% points. Its count includes its share of the bonds, so a formally empty shell has one too.", "Energies are from the valence-band top, and states are counted down to −12 eV, or −17 for Bi 6s, Bi 6p, Te 5s and Te 5p. A shell may have gaps between its marks, so its centre is a mean and needn't be a level. Weight in a distant band can pull a mark far out, and the centre too.", "The shares of the highest filled and the lowest empty state are means over any states that are degenerate with them. Those within 0.3 eV can differ, since a flatter band nearby can outweigh that state.", "The rest of the states lies in shells that aren't named, such as most elements' outer s, or in no orbital, as between the atoms. Most metals' empty p shells aren't projected on, so their neighbours' counts and shares take in part of that weight.", "These states are calculated without spin–orbit coupling, which would split Bi 6p and Te 5p, and could mix or swap the make-up of the band edges.", "The remaining notes are on the crystal's structure and ground state.", "The ground state's band edges weren't searched for again with spin–orbit coupling, so its gap with that may be too wide. The ground state's two gaps alone don't show whether spin–orbit coupling has inverted the bands.", "r²SCAN+rVV10 puts Cu's and Ag's filled d levels too high, so such a compound's gap is typically 0.6 to 1.1 eV too narrow, and can close.", "With spin–orbit coupling a gap in r²SCAN+rVV10 is usually too narrow, unless the bands are inverted, so it needn't be nearer the real one than the gap without."], "caution": "The crystal's structure or ground state is in some doubt; see the notes after the results.", "structure": {"cell": {"a": 6.949, "b": 4.354, "c": 15.689}, "sites": [["Bi", "4c", 0.224, 0.25, 0.0514], ["Cu", "4c", 0.2605, 0.25, 0.827], ["Te", "4c", 0.127, 0.25, 0.3981], ["Te", "4c", 0.3939, 0.25, 0.6741]], "relaxed_in": "r²SCAN+rVV10", "starting_structure": "a calculated one, made by putting other elements into a structure from the Materials Project or the Crystallography Open Database and relaxing it with the learned potential PET-OMat"}, "values": {"filled_shells": {"Bi 6s": {"electrons_per_atom": 1.9, "centre_eV": -11.28, "lower_mark_eV": -13.2, "upper_mark_eV": -6.0}, "Bi 6p": {"electrons_per_atom": 2.7, "centre_eV": null, "lower_mark_eV": null, "upper_mark_eV": -1.4}, "Cu 3d": {"electrons_per_atom": 9.8, "centre_eV": -2.47, "lower_mark_eV": -3.6, "upper_mark_eV": -1.2}, "Te 5s": {"electrons_per_atom": 1.8, "centre_eV": -11.42, "lower_mark_eV": -12.9, "upper_mark_eV": -7.8}, "Te 5p": {"electrons_per_atom": 4.5, "centre_eV": -3.03, "lower_mark_eV": -5.2, "upper_mark_eV": -0.8}}, "shares_within_0.3_eV_of_the_valence_band_top_percent": {"Te 5p": 63, "Cu 3d": 26, "Bi 6p": 5, "Bi 6s": 2, "Te 5s": 1, "the rest": 3}, "shares_within_0.3_eV_of_the_conduction_band_bottom_percent": {"Bi 6p": 42, "Te 5p": 37, "Cu 3d": 5, "Te 5s": 5, "Bi 6s": 3, "the rest": 8}, "shares_of_the_highest_filled_state_percent": {"Te 5p": 63, "Cu 3d": 24, "Bi 6p": 5, "Bi 6s": 3, "Te 5s": 2, "the rest": 3}, "shares_of_the_lowest_empty_state_percent": {"Bi 6p": 49, "Te 5p": 29, "Te 5s": 7, "Cu 3d": 4, "Bi 6s": 3, "the rest": 8}}, "ground_state": {"method": "r²SCAN+rVV10", "program": "our DFT code", "energy_above_hull_meV_per_atom": 50, "magnetic_order": "none"}, "notes_on_the_results": {"notes": ["Part of Bi 6p lies far down, among the s bands, which pull its lower mark down to −8.7 eV, and can pull its centre too, which comes out at −3.65 eV, so neither is given as a value.", "The remaining notes are on the crystal's structure and ground state.", "Learned potentials relaxed some other structures of this formula and put them higher, and DFT didn't calculate them, so one may still be lower."]}, "run_times": {"this_property": ["Our DFT code, r²SCAN+rVV10 single point with density of states (16 atoms, 105 k-points, 416-point k-mesh for the density of states): 78 s on 16 vCPUs (Intel Xeon)."]}}